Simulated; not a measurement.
{"formula": "CaFe3N3", "space_group": "P2_1/m", "property": "magnetocrystalline anisotropy and orbital moments", "method": {"name": "r²SCAN with spin–orbit coupling, by second variation with a local stand-in for r²SCAN's exchange–correlation kernel in the spins' response", "program": "dft", "known_error": "On insulators with first-row d³ or high-spin d⁵ ions in our tests, it missed the measured anisotropy by up to 0.35 meV per magnetic atom."}, "notes": ["These values belong to the calculated collinear order, which may well not be the real one, and another order would have others.", "In the calculated order, spins are parallel out to 2.58 Å, and opposed in half of the Fe1–Fe2 pairs at 2.60 Å and in half of the Fe1–Fe1 pairs at 2.68 Å. An element's sites are numbered as they come in the structure. The real crystal's pattern can be another.", "Orbital moments are means over a site's atoms, within atomic spheres, in second variation, and positive where parallel to the atom's spin.", "The finest k-mesh has 480 points, with 179 empty bands and a smearing of 0.05 eV.", "The anisotropy is for 0 K, and includes the dipolar energy. We haven't tested the orbital moments against measurements.", "The remaining notes are on the crystal's structure and ground state.", "r²SCAN can choose the wrong magnetic order, or give one to a crystal that really has none."], "caution": "The crystal's structure or ground state is in some doubt; see the notes after the results.", "values": {"anisotropy_constant_MJ_per_m3": 0.6, "anisotropy_energy_meV_per_magnetic_atom": 0.1, "easy_axis": "[−0.45 1 −0.23]", "hard_axis": "[0.40 1 0.71]", "direction_is_clear_of_the_known_error": false, "orbital_moments_μB": {"spins along [−0.45 1 −0.23]": {"Fe1": 0.028, "Fe2": 0.042, "Fe3": 0.041, "N1": 0.004}, "spins along [0.47 1 −0.36]": {"Fe1": 0.026, "Fe2": 0.018, "Fe3": 0.018, "N1": -0.002}}}, "structure": {"cell": {"a": 7.7, "b": 3.057, "c": 7.762, "beta": 116.61}, "sites": [["Ca", "2e", 0.1634, 0.25, 0.244], ["Fe", "2e", 0.1276, 0.25, 0.6421], ["Fe", "2e", 0.575, 0.25, 0.2892], ["Fe", "2e", 0.7012, 0.25, 0.0325], ["N", "2e", 0.1307, 0.25, 0.8948], ["N", "2e", 0.5824, 0.25, 0.7557], ["N", "2e", 0.8326, 0.25, 0.4967]], "relaxed_in": "r²SCAN", "starting_structure": "a guess, made by putting other elements into another crystal's structure, and relaxing or resizing it with learned potentials"}, "ground_state": {"method": "r²SCAN", "program": "dft", "energy_above_hull_meV_per_atom": 0, "magnetic_order": "antiferromagnetic"}, "notes_on_the_results": {"notes": ["Spin–orbit coupling is added to the collinear state by second variation. In r²SCAN the spin moments within atomic spheres are Fe1 ±2.84, Fe2 ±2.66, Fe3 ±2.86, N3 ±0.04 μB. Without spin–orbit coupling, and on a rough k-mesh, the gap is about 0.3 eV.", "The easiest direction comes out as [−0.45 1 −0.23]. Spins along [0.47 1 −0.36] cost 0.102 meV per magnetic atom more, and along [0.40 1 0.71], the hardest, 0.131. The barrier between the first two is K = 0.60 MJ/m³. In our tests on insulators semilocal functionals have missed by as much as this K, so which direction is easiest is in some doubt. The order has less symmetry than the crystal, and these directions are for one of its domains.", "In meV per magnetic atom, the energy along [0.47 1 −0.36] less that along [−0.45 1 −0.23] is made of +0.210 from spin–orbit coupling in second variation and −0.107 from the dipolar fields of every atom's moment, an anion's too (without a sample's shape). Half the change in each element's spin–orbit energy is Ca +0.001, Fe +0.214, N −0.007. That splits what two elements cause together equally between them, and would add up to the first part if second order were exact.", "The remaining notes are on the crystal's structure and ground state.", "In its magnetic order, a distortion strains the crystal by up to 0.5% and shifts atoms by up to 0.04 Å, which is averaged out in the structure that is given.", "Calculated moments can open a gap as narrow as this crystal's in one that is really a metal, as r²SCAN's do in TaSe₂, though a real gap may also be wider."]}, "run_times": {"this_property": ["r²SCAN single point with force-theorem magnetic anisotropy, 2 runs (28 atoms, 60 k-points, spin-polarised): 1.9 min and 7.8 min (480-point k-mesh for the non-self-consistent bands) on 16 vCPUs (AMD EPYC).", "pymatgen, Ewald sums of magnetic dipoles: 1 s on 4 vCPUs (AMD EPYC).", "Together these used 2.6 vCPU-hours."]}}